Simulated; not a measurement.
{"formula": "NiMn2Cl6", "space_group": "C2/m", "property": "magnetic ground state among collinear orders", "method": {"name": "r²SCAN+U+rVV10 (U = 2.4 eV on Ni and 1.7 eV on Mn)", "program": "dft", "known_error": "On oxides and halides with a U in our tests, it told rightly whether a magnet has a net moment or is an antiferromagnet in 158 of 184, missed measured ordered moments by 0.3 μB on average, and gave an order to 10 of 11 that really have none. Its competing phases and elements may have used any of our builds. Put on one zero, their energies agreed within 0.13 meV per atom in nine of ten, but about one magnetic run in fifty ended in another state."}, "notes": ["The moments are spins alone, and a site's is that within a sphere whose radius is about 0.4 of its atom's shortest bond.", "A label such as Cl1 counts that element's sites, in the structure's order.", "In our tests on five chlorides and bromides, the gap in r²SCAN with a U was up to 1.5 eV too narrow."], "caution": "Some of these results are doubtful; see the notes after them.", "structure": {"cell": {"a": 13.193, "b": 3.604, "c": 8.557, "beta": 104.62}, "sites": [["Ni", "2a", 0, 0, 0], ["Mn", "4i", 0.3336, 0, 0.6707], ["Cl", "4i", 0.0281, 0, 0.29], ["Cl", "4i", 0.3044, 0, 0.3647], ["Cl", "4i", 0.3721, 0, 0.976]], "relaxed_in": "r²SCAN+U+rVV10 (U = 2.4 eV on Ni and 1.7 eV on Mn)", "starting_structure": "a guess, made by putting other elements into another crystal's structure, and relaxing or resizing it with learned potentials"}, "values": {"magnetic_order": "antiferromagnetic", "kind_of_order_is_decided_in_this_method": true, "net_moment_μB_per_formula_unit": 0.0, "site_moments_μB": {"Ni": [1.69, -1.69], "Mn": [4.48, -4.48], "Cl1": [0.09, -0.09], "Cl3": [0.11, -0.11]}, "list_of_orders": [{"order": "the ground state's order (spins opposed in none of the Mn–Ni pairs at 3.59 Å, all of the Mn–Mn pairs at 3.67 Å and all of the Mn–Ni pairs at 5.79 Å)", "energy_meV_per_magnetic_atom": -0.8}, {"order": "spins opposed in none of the Mn–Ni pairs at 3.59 Å, none of the Mn–Mn pairs at 3.67 Å and all of the Mn–Ni pairs at 5.79 Å", "energy_meV_per_magnetic_atom": -0.7}, {"order": "spins opposed in none of the Mn–Ni pairs at 3.59 Å, all of the Mn–Mn pairs at 3.67 Å and none of the Mn–Ni pairs at 5.79 Å", "energy_meV_per_magnetic_atom": -0.5}, {"order": "parallel spins", "energy_meV_per_magnetic_atom": 0}, {"order": "spins opposed in all of the Mn–Ni pairs at 3.59 Å, none of the Mn–Mn pairs at 3.67 Å and none of the Mn–Ni pairs at 5.79 Å", "energy_meV_per_magnetic_atom": 0.5}, {"order": "Mn opposed to Ni (spins opposed in all of the Mn–Ni pairs at 3.59 Å, none of the Mn–Mn pairs at 3.67 Å and all of the Mn–Ni pairs at 5.79 Å)", "energy_meV_per_magnetic_atom": 1.1}]}, "ground_state": {"method": "r²SCAN+U+rVV10", "program": "dft", "energy_above_hull_meV_per_atom": 10}, "notes_on_the_results": {"notes": ["By their coarse meshes of k-points, the list's energies can be several meV off.", "Spins are parallel out to 3.60 Å, and opposed in all of the Mn–Mn pairs at 3.66 Å. The spins form (100) layers 2.1 Å apart, three up and three down.", "This is the lowest state found from 20 collinear starts. The list's distances and energies, per Ni or Mn atom, are from rougher runs with fewer k-points, on the structure relaxed from parallel spins. With the two compared states relaxed and with the full k-points, this state lies 0.8 meV per Ni or Mn atom below parallel spins. The list leaves out further states, from +0.4 up."]}}